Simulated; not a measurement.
{"formula": "Ag3Zn7Al2", "space_group": "P2/m", "property": "relaxed structure and formation energy", "method": {"name": "r²SCAN", "program": "dft", "known_error": "On alloys and other crystals with few anions or none in our tests, it missed measured formation enthalpies by 0.05 eV per atom and volumes by 1.5% on average. Its competing phases and elements may have used any of our builds. Put on one zero, their energies agreed within 0.13 meV per atom in nine of ten, but about one magnetic run in fifty ended in another state."}, "notes": ["A learned potential took the relaxation's first steps, and DFT finished it. No distortion of lower symmetry was looked for, except any that an order of spins or orbitals brings, so the crystal may be unstable against one.", "The hull is built from a list of measured and predicted phases of these elements, in the same method. Most of those were relaxed by a learned potential and then loosely by DFT, which in a few left the potential's cell as it was.", "In our tests the cohesive energies of 22 transition metals missed by 0.4 eV per atom on average, and a compound carries its elements' errors in proportion.", "The states at the Fermi level are averaged over about 0.1 eV.", "A label such as Ag1 counts that element's sites, in the structure's order.", "The formation energy is relative to fcc Ag, hcp Zn and fcc Al.", "Our list of phases has no other structure of this formula, so none was compared."], "structure": {"cell": {"a": 4.427, "b": 2.752, "c": 15.867, "beta": 97.99}, "sites": [["Ag", "1a", 0, 0, 0], ["Ag", "2n", 0.2973, 0.5, 0.6232], ["Zn", "1e", 0.5, 0.5, 0], ["Zn", "2m", 0.233, 0, 0.4614], ["Zn", "2m", 0.2923, 0, 0.8517], ["Zn", "2n", 0.2193, 0.5, 0.1557], ["Al", "2m", 0.1681, 0, 0.2963]], "relaxed_in": "r²SCAN", "before_relaxation": {"source": "a calculated one from the Alexandria database", "space_group": "P2/m", "cell": {"a": 4.498, "b": 2.797, "c": 15.818, "beta": 96.25}, "sites": [["Ag", "1a", 0, 0, 0], ["Ag", "2n", 0.2708, 0.5, 0.6288], ["Zn", "1e", 0.5, 0.5, 0], ["Zn", "2m", 0.2378, 0, 0.4617], ["Zn", "2m", 0.29, 0, 0.8296], ["Zn", "2n", 0.2088, 0.5, 0.1486], ["Al", "2m", 0.2159, 0, 0.295]]}}, "values": {"formation_energy_eV_per_atom": 0.063, "energy_above_hull_meV_per_atom": 101, "cohesive_energy_eV_per_atom": 2.11, "band_gap_eV": 0.0, "states_at_fermi_level_per_eV_per_atom": 0.22, "unenhanced_sommerfeld_coefficient_mJ_per_K2_per_mol_of_atoms": 0.53, "density_g_per_cm3": 7.24, "volume_Å3_per_atom": 15.96, "magnetic_order": "none", "dimensions_of_bonding": 3, "is_polar": false, "nearest_neighbours_Å": {"Zn–Zn": 2.51, "Zn–Al": 2.6, "Ag–Zn": 2.61, "Ag–Ag": 2.75}, "neighbours": {"Ag1": "10 Zn (4 at 2.61, 2 at 2.84 and 4 at 2.88 Å) and 2 Ag at 2.75 Å [cuboctahedron]", "Ag2": "2 Ag at 2.75 Å, 4 Al (2 at 2.88 and 2 at 2.92 Å) and 6 Zn (4 at 2.89 and 2 at 2.97 Å)", "Zn1": "4 Ag at 2.61 Å and 8 Zn (2 at 2.75, 4 at 2.77 and 2 at 2.92 Å) [cuboctahedron]", "Zn2": "4 Zn (1 at 2.51, 1 at 2.54 and 2 at 2.75 Å), 1 Al at 2.60 Å and 6 Ag (4 at 2.89 and 2 at 2.97 Å)", "Zn3": "8 Zn at 2.58 to 2.77 Å, 1 Ag at 2.84 Å and 1 Al at 2.89 Å", "Zn4": "7 Zn at 2.58 to 2.92 Å, 2 Al at 2.66 Å and 2 Ag at 2.88 Å", "Al": "4 Zn (1 at 2.60, 2 at 2.66 and 1 at 2.89 Å), 2 Al at 2.75 Å and 4 Ag (2 at 2.88 and 2 at 2.92 Å)"}, "lowest_mixture_of_other_formulas": [{"formula": "AgZn2", "space_group": "Fd-3m", "share_of_atoms": 0.667, "formation_energy_eV_per_atom": -0.048, "structure_is_by_analogy": true}, {"formula": "AgZn5", "space_group": "P-62m", "share_of_atoms": 0.167, "formation_energy_eV_per_atom": -0.032, "structure_is_from": "OQMD"}, {"formula": "Al", "share_of_atoms": 0.167}], "energy_above_that_mixture_meV_per_atom": 101}, "notes_on_the_results": {"notes": ["No lower state came from starting with parallel spins."]}, "run_times": {"relaxation_and_ground_state": ["The learned potential PET-MAD, first guess at the structure, which DFT may not use (12 atoms): 8 s on 4 vCPUs (AMD EPYC).", "r²SCAN single point, 2 runs (12 atoms): 12 s (48 k-points, spin-polarised) and 14 s (176 k-points, light settings) on 4 vCPUs (Intel Xeon).", "r²SCAN single point, 3 runs (12 atoms): from 9 s (176 k-points, spin-polarised, light settings) to 19 s (504 k-points) on 16 vCPUs (Intel Xeon), summing to 41 s.", "r²SCAN relaxation, 2 runs (12 atoms): 28 s (196 k-points, 13 steps) and 35 s (504 k-points, 6 steps) on 16 vCPUs (Intel Xeon).", "r²SCAN single point with band energies (12 atoms, 224 k-points, bands at 339 k-points): 50 s on 16 vCPUs (Intel Xeon).", "Together these used 43 vCPU-minutes."]}}